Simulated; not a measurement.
{"formula": "HfN", "space_group": "Fm-3m", "property": "a calculation that gave no result", "of": {"calculation": "a random alloy's supercell", "settings": {"element": "Hf", "by": "Np", "share": 0.75}}, "method": {"name": "a random alloy's supercell, for the crystal as relaxed in r²SCAN", "program": "dft"}, "notes": ["The remaining notes are on the crystal's structure and ground state.", "A real form can lie above another if it is made at high pressure or temperature. DFT can also misrank two forms, as r²SCAN puts rutile above anatase, and hcp Co above bcc."], "caution": "The crystal's structure or ground state is in some doubt; see the notes after the results.", "structure": {"cell": {"a": 4.525}, "sites": [["Hf", "4a", 0, 0, 0], ["N", "4b", 0.5, 0.5, 0.5]], "relaxed_in": "r²SCAN", "starting_structure": "a measured one from the Crystallography Open Database"}, "ground_state": {"method": "r²SCAN", "program": "dft", "energy_above_hull_meV_per_atom": 39, "magnetic_order": "none"}, "notes_on_the_results": {"notes": ["It was stopped before it finished.", "The remaining notes are on the crystal's structure and ground state.", "The crystal lies 39 meV per atom above another structure of this formula, one from OQMD in space group P6_3/mmc."]}, "run_times": {"this_calculation": ["The learned potential PET-OMat, first guess at the structure, which DFT may not use (2 atoms): 11 s on 4 vCPUs (AMD EPYC).", "r²SCAN single point, 7 runs (spin-polarised): from 3 s (2 atoms, 7×7×7 k-mesh) to 35 s (8 atoms, 432 k-points, light settings) on 4 vCPUs (AMD EPYC), summing to 2.4 min.", "r²SCAN single point (8 atoms, 2,000 k-points, spin-polarised): 66 s on 16 vCPUs (AMD EPYC).", "r²SCAN relaxation, 3 runs (2 atoms, spin-polarised): from 27 s (15×15×15 k-mesh, 6 steps) to 48 s (20×20×20 k-mesh, 4 steps) on 4 vCPUs (AMD EPYC), summing to 2.0 min.", "r²SCAN relaxation, 4 runs (spin-polarised): from 37 s (4 atoms, 784 k-points, 6 steps) to 2.0 min (8 atoms, 2,000 k-points, 4 steps) on 16 vCPUs (AMD EPYC), summing to 5.4 min.", "r²SCAN single point with band energies (2 atoms, 20×20×20 k-mesh, bands at 232 k-points, spin-polarised): 27 s on 4 vCPUs (Intel Xeon 6975P-C).", "The learned potential PET-OMat, relaxations of the shaken end members, with the choice of their supercell (60 atoms): 25 s on 4 vCPUs (AMD EPYC).", "icet and the learned potential PET-OMat, search for a special quasirandom structure, and its relaxation to start DFT from (60 atoms): 22 s on 4 vCPUs (AMD EPYC).", "r²SCAN relaxation, with its SCF unconverged, 2 runs (60 atoms, 60 k-points, spin-polarised): 82 min to 3.0 h each on 16 vCPUs (AMD EPYC).", "r²SCAN relaxation, out of memory (60 atoms, 60 k-points, spin-polarised): 5 s on 32 vCPUs (AMD EPYC).", "Together these used 71 vCPU-hours."]}}